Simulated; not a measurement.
{"formula": "SnAs3Te6", "space_group": "P2_1/m", "property": "electric field gradients and quadrupole couplings", "method": {"name": "r²SCAN+rVV10", "program": "dft", "known_error": "In our tests on 74 crystals, 83 quadrupole couplings of various elements lay typically 10% from the measured ones, and within 25% four times in five, though small ones can be far off."}, "notes": ["The gradients are for atoms at rest. Vzz is the tensor's principal value of largest size. A coupling is the size of eQVzz/h, for the isotope's tabulated quadrupole moment Q (Stone, IAEA, INDC(NDS)-0833, 2021). A site's number counts its element's sites in the structure's order.", "Spin–orbit coupling is left out, which can move the gradients at and beside Sn and Te. In our tests it moved some heavy elements' by next to nothing, and Bi's in Bi₂Se₃ by over half."], "caution": "Some of these results are doubtful; see the notes after them.", "values": {"sites": {"Sn": {"Vzz_1e21_V_per_m2": 3.81, "asymmetry": 0.16}, "As1": {"Vzz_1e21_V_per_m2": -10.9, "asymmetry": 0.14, "Vzz_axis": "at 39° to its shortest bond (to Te)", "isotope": "75As", "quadrupole_coupling_size_MHz": 81.7, "highest_NQR_line_MHz": 41.0}, "As2": {"Vzz_1e21_V_per_m2": -3.68, "asymmetry": 0.88, "Vzz_axis": "at 33° to its shortest bond (to Te)", "isotope": "75As", "quadrupole_coupling_size_MHz": 27.7, "highest_NQR_line_MHz": 15.5}, "As3": {"Vzz_1e21_V_per_m2": -10.8, "asymmetry": 0.06, "Vzz_axis": "at 43° to its shortest bond (to Te)", "isotope": "75As", "quadrupole_coupling_size_MHz": 81.4, "highest_NQR_line_MHz": 40.7}, "Te1": {"Vzz_1e21_V_per_m2": -7.57, "asymmetry": 0.27}, "Te2": {"Vzz_1e21_V_per_m2": 11.1, "asymmetry": 0.53}, "Te3": {"Vzz_1e21_V_per_m2": -44.4, "asymmetry": 0.43}, "Te4": {"Vzz_1e21_V_per_m2": 36.8, "asymmetry": 0.06}, "Te5": {"Vzz_1e21_V_per_m2": -32.6, "asymmetry": 0.58}, "Te6": {"Vzz_1e21_V_per_m2": 33.0, "asymmetry": 0.6}}}, "structure": {"cell": {"a": 15.183, "b": 4.057, "c": 10.047, "beta": 97.89}, "sites": [["Sn", "2e", -0.0597, 0.25, 0.138], ["As", "2e", 0.1325, 0.25, 0.5546], ["As", "2e", 0.4311, 0.25, 0.3659], ["As", "2e", 0.7028, 0.25, 0.9174], ["Te", "2e", 0.1277, 0.25, 1.0619], ["Te", "2e", 0.438, 0.25, 0.6379], ["Te", "2e", 0.4142, 0.25, 0.061], ["Te", "2e", 0.7098, 0.25, 0.6572], ["Te", "2e", 0.7806, 0.25, 0.293], ["Te", "2e", 0.9788, 0.25, 0.6531]], "relaxed_in": "r²SCAN+rVV10", "starting_structure": "a calculated one from the Alexandria database"}, "ground_state": {"method": "r²SCAN+rVV10", "program": "dft", "energy_above_hull_meV_per_atom": 30, "magnetic_order": "none"}, "notes_on_the_results": {"notes": ["By Löwdin's projections, As1's p orbital along the axis of Vzz holds 1.12 electrons, and the two across it 0.97 each on average; As2's p orbital along the axis of Vzz holds 1.02 electrons, and the two across it 0.98 each on average; As3's p orbital along the axis of Vzz holds 1.15 electrons, and the two across it 0.98 each on average. These counts move charge from anions to cations, so they compare only between sites with like neighbours, and to about 0.03 electron. In our tests an imbalance of under 0.2 electron followed the gradient poorly.", "At Sn, Te1, Te2, Te3, Te4, Te5 and Te6, a coarser mesh of k-points may change the gradient by up to a quarter, or by 0.04 × 10²¹ V/m² where it is small.", "Where the asymmetry is near 1, Vzz's sign and axis say little.", "The remaining notes are on the crystal's structure and ground state.", "The crystal's relaxation moved far from the starting structure."]}, "run_times": {"this_property": ["r²SCAN+rVV10 single point with electric field gradients, 2 runs (20 atoms): 35 s (320 k-points) and 43 s (160 k-points) on 16 vCPUs.", "r²SCAN+rVV10 single point (20 atoms, 160 k-points): 63 s on 16 vCPUs (Intel Xeon).", "Together these used 38 vCPU-minutes."]}}